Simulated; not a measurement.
{"formula": "C8H8FNO", "space_group": "Cc", "property": "orbital make-up of the electronic states", "method": {"name": "r²SCAN+rVV10, with Löwdin's projections of the states", "program": "our DFT code", "known_error": "In our tests on 61 crystals, our DFT code and VASP agreed within 0.05 eV on a centre and 1 point on a share nine times in ten, but another choice of orbitals often changes a share by 10 to 60% of itself, and typically moves a centre by 0.1 eV, or by 0.3 for an early metal's d and 0.7 for a metal's p."}, "notes": ["Our DFT code projects the states on free atoms' orbitals, made orthogonal by Löwdin's method, and our own script averages over energy, so counts and shares are approximate.", "A shell's centre is the mean energy of the middle 80% of its filled states, over all its element's atoms, and its marks are the means around their 10% and 90% points. Its count includes its share of the bonds, so a formally empty shell has one too.", "Energies are from the valence-band top, and states are counted down to −12 eV. A shell may have gaps between its marks, so its centre is a mean and needn't be a level. Weight in a distant band can pull a mark far out, and the centre too.", "The shares of the highest filled and the lowest empty state are means over any states that are degenerate with them. Those within 0.3 eV can differ, since a flatter band nearby can outweigh that state.", "The rest of the states lies in shells that aren't named, such as most elements' outer s, or in no orbital, as between the atoms.", "The remaining notes are on the crystal's structure and ground state.", "In a crystal of molecules, the gap in r²SCAN+rVV10 was typically 35 to 45% narrower than by G₀W₀ in our tests."], "caution": "Some of these results are doubtful; see the notes after them.", "structure": {"cell": {"a": 4.494, "b": 16.937, "c": 9.427, "beta": 94.32}, "sites": [["C", "4a", 0, 0.012, 0], ["C", "4a", 0.07, 0.3821, 0.0729], ["C", "4a", 0.0653, 0.3518, 0.822], ["C", "4a", 0.172, 0.3973, 0.939], ["C", "4a", 0.2113, 0.0678, 0.9356], ["C", "4a", 0.2627, 0.2216, 0.4709], ["C", "4a", 0.3628, 0.1778, 0.5884], ["C", "4a", 0.3599, 0.208, 0.3373], ["H", "4a", 0.1186, 0.1274, 0.9388], ["H", "4a", 0.1516, 0.417, 0.1635], ["H", "4a", 0.1456, 0.3637, 0.7186], ["H", "4a", 0.2524, 0.0527, 0.8265], ["H", "4a", 0.2796, 0.1902, 0.691], ["H", "4a", 0.2752, 0.2429, 0.2468], ["H", "4a", 0.4206, 0.0683, 1.0022], ["H", "4a", 0.4377, 0.4579, 0.8092], ["O", "4a", 0.4386, 0.481, 0.6249], ["N", "4a", 0.3805, 0.4557, 0.9117], ["F", "4a", 0.0607, 0.2797, 0.4866]], "relaxed_in": "r²SCAN+rVV10", "starting_structure": "a measured one from the Crystallography Open Database"}, "values": {"filled_shells": {"C 2p": {"electrons_per_atom": 2.7, "centre_eV": -5.22, "lower_mark_eV": -9.6, "upper_mark_eV": -1.3}, "H 1s": {"electrons_per_atom": 0.6, "centre_eV": -6.01, "lower_mark_eV": -9.9, "upper_mark_eV": -3.6}, "O 2p": {"electrons_per_atom": 4.7, "centre_eV": -3.39, "lower_mark_eV": -7.3, "upper_mark_eV": -1.0}, "N 2p": {"electrons_per_atom": 3.7, "centre_eV": -6.13, "lower_mark_eV": -10.8, "upper_mark_eV": -1.1}, "F 2p": {"electrons_per_atom": 5.3, "centre_eV": -6.18, "lower_mark_eV": -9.2, "upper_mark_eV": -3.5}}, "shares_within_0.3_eV_of_the_valence_band_top_percent": {"C 2p": 67, "N 2p": 18, "O 2p": 8, "F 2p": 5, "H 1s": 1, "the rest": 1}, "shares_within_0.3_eV_of_the_conduction_band_bottom_percent": {"C 2p": 91, "H 1s": 1, "the rest": 8}, "shares_of_the_highest_filled_state_percent": {"C 2p": 69, "N 2p": 17, "O 2p": 7, "F 2p": 5, "H 1s": 1, "the rest": 1}, "shares_of_the_lowest_empty_state_percent": {"C 2p": 90, "H 1s": 1, "the rest": 9}}, "ground_state": {"method": "r²SCAN+rVV10", "program": "our DFT code", "energy_above_hull_meV_per_atom": 216, "magnetic_order": "none"}, "notes_on_the_results": {"notes": ["What a shell has below the lowest energy that is counted, as in the 2s bands of N, O and F, is left out, so its count can be short. That limit may run through a band here, so the marks and centres of N 2p may depend on it."]}, "run_times": {"this_property": ["Our DFT code, r²SCAN+rVV10 single point with density of states (38 atoms, 108 k-points, 1,014-point k-mesh for the density of states): 2.5 min on 16 vCPUs (AMD EPYC)."]}}